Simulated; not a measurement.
{"formula": "YSc5Mg6", "space_group": "Immm", "property": "orbital make-up of the electronic states", "method": {"name": "r²SCAN, with Löwdin's projections of the states", "program": "our DFT code", "known_error": "In our tests on 61 crystals, our DFT code and VASP agreed within 0.05 eV on a centre and 1 point on a share nine times in ten, but another choice of orbitals often changes a share by 10 to 60% of itself, and typically moves a centre by 0.1 eV, or by 0.3 for an early metal's d and 0.7 for a metal's p."}, "notes": ["Our DFT code projects the states on free atoms' orbitals, made orthogonal by Löwdin's method, and our own script averages over energy, so counts and shares are approximate.", "A shell's centre is the mean energy of the middle 80% of its filled states, over all its element's atoms, and its marks are the means around their 10% and 90% points. Its count includes its share of the bonds, so a formally empty shell has one too.", "Energies are from the Fermi level, and states are counted down to −17 eV. A shell may have gaps between its marks, so its centre is a mean and needn't be a level. Weight in a distant band can pull a mark far out, and the centre too.", "Densities of states are of both spins, and are converged to about 5%, except beside narrow peaks and in dips. Those at the Fermi level are averaged over about 0.1 eV, so beside a steep edge they take in its tail.", "The rest of the states lies in shells that aren't named, such as most elements' outer s, or in no orbital, as between the atoms. Most metals' empty p shells aren't projected on, so their neighbours' counts and shares take in part of that weight.", "The d shells of Y and Sc are wide enough to take in part of the neighbours' states, so their weight in the filled states and at the Fermi level can be too high."], "values": {"filled_shells": {"Y 4d": {"electrons_per_atom": 2.7, "centre_eV": -1.12, "lower_mark_eV": -2.8, "upper_mark_eV": -0.2}, "Sc 3d": {"electrons_per_atom": 2.0, "centre_eV": -0.9, "lower_mark_eV": -2.5, "upper_mark_eV": -0.1}}, "states_at_the_fermi_level_per_eV_per_atom": 1.16, "mean_states_per_eV_per_atom_in_ranges_from_the_fermi_level": {"−1.5 to 0 eV": 0.83, "−0.3 to 0 eV": 1.13, "0 to 0.3 eV": 0.98, "0 to 1.5 eV": 0.97}, "shares_at_the_fermi_level_percent": {"Sc 3d": 68, "Y 4d": 12, "the rest": 20}, "states_at_the_fermi_level_per_eV_per_atom_of_its_element": {"Y 4d": 1.67, "Sc 3d": 1.89}}, "structure": {"cell": {"a": 5.126, "b": 7.32, "c": 15.378}, "sites": [["Y", "2a", 0, 0, 0], ["Sc", "2d", 0.5, 0, 0.5], ["Sc", "4i", 0, 0, 0.3327], ["Sc", "4j", 0.5, 0, 0.1648], ["Mg", "4h", 0, 0.2382, 0.5], ["Mg", "8l", 0, 0.2559, 0.1699]], "relaxed_in": "r²SCAN", "starting_structure": "a calculated one from the Alexandria database"}, "ground_state": {"method": "r²SCAN", "program": "our DFT code", "energy_above_hull_meV_per_atom": 13, "magnetic_order": "none"}, "notes_on_the_results": {"notes": ["Within 1.5 eV of the Fermi level the density of states, per eV and atom and averaged over about 0.1 eV, is highest (1.89) at the upper end of that range. Within 1.5 eV of the Fermi level it is lowest (0.42) at the lower end of that range."]}, "run_times": {"this_property": ["Our DFT code, r²SCAN single point with density of states (12 atoms, 7×7×7 k-mesh, 14×14×14 k-mesh for the density of states): 52 s on 16 vCPUs (AMD EPYC)."]}}